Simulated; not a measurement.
{"formula": "Ba2Pt4Sn3As", "space_group": "P-4m2", "property": "optical response and colour of a metal", "method": {"name": "r²SCAN", "program": "dft", "known_error": "In our tests on 21 metals, its reflectance near 633 nm missed the measured one by 4 percentage points in the median, but by 19 to 28 in copper, TiN and AuAl₂, and in an earlier test by 38 in VN."}, "notes": ["The spectrum is that of independent particles, without local fields or spin–orbit coupling. The free electrons' damping isn't calculated, but taken as 0.1 eV. The transitions between bands are smeared by 0.1 eV, and their lifetimes, which would smooth peaks and dips, are left out.", "A reflectance is a flat surface's at normal incidence, and the colour is that of its mirror reflection in daylight. They and ε are means over polarisations. The film is free-standing and has that mean ε, and the sunlight is AM1.5G. The sphere is far smaller than the wavelength, and a value for a range is a mean over photon energy.", "The lowest plasmon is taken as the first energy at which ε₁ rises through zero with an ε₂ under 2, or under 5 if that zero is sharp. The strongest peak of energy loss can lie far higher. Over 8 eV ε₁ often grazes zero, so the plasmon can be many eV wide, and another zero could have counted. Its energy hasn't been tested against measurement."], "structure": {"cell": {"a": 4.761, "c": 10.431}, "sites": [["Ba", "2g", 0, 0.5, 0.255], ["Pt", "1a", 0, 0, 0], ["Pt", "1b", 0.5, 0.5, 0], ["Pt", "2g", 0, 0.5, 0.6156], ["Sn", "1c", 0.5, 0.5, 0.5], ["Sn", "2g", 0, 0.5, 0.8785], ["As", "1d", 0, 0, 0.5]], "relaxed_in": "r²SCAN", "starting_structure": "a calculated one from the Alexandria database"}, "values": {"unscreened_plasma_energy_of_free_electrons_eV": 3.95, "least_unscreened_plasma_energy_over_polarisations_eV": 1.98, "polarisation_of_plasmon_and_onset": "across c", "lowest_plasmon_eV": 11.8, "interband_onset_eV": null, "reflectance_percent": {"450 nm": 38, "550 nm": 56, "633 nm": 63, "650 nm": 64}, "permittivity_at_633_nm": {"ε1": -8.6, "ε2": 13}, "interband_ε2": {"0.5 eV": 79, "0.75 eV": 38, "1 eV": 26, "1.25 eV": 34, "1.5 eV": 23, "2 eV": 12, "3 eV": 7.1, "5 eV": 7.4}, "plasmonic_quality_−ε1/ε2_at_633_nm": 0.65, "colour_CIELAB": {"L*": 80, "a*": 0, "b*": 18, "C*": 18}, "sunlight_absorbed_by_an_opaque_piece_percent": 40, "daylight_through_a_10_nm_film_percent": 39, "width_of_hyperbolic_range_eV": 0.0, "absorption_of_a_small_sphere_in_water_um2_per_um3": {"400 to 700 nm": 28, "700 to 1350 nm": 5.2}, "mean_interband_ε2_from_800_to_2500_nm": 36}, "ground_state": {"method": "r²SCAN", "program": "dft", "energy_above_hull_meV_per_atom": 69, "magnetic_order": "none"}, "notes_on_the_results": {"notes": ["The free electrons' plasma energy is 3.95 eV (4.6 across c and 2.0 along c). The plasmon is given for light polarised across c, where the crystal conducts best. That polarisation's ε₁ first rises through zero at 3.56 eV, but with an ε₂ of 6.8 that is too damped to count as a plasmon. The lowest zero that is sharp, or has little loss, is the plasmon at 11.80 eV.", "Up to 8 eV, the mean ε₂ of the transitions between bands has a local peak of 8.7 at 5.3 eV. For light polarised across c, the ε₂ of the transitions between bands is already over 1 at 0.3 eV, the lowest energy that is looked at, so no onset is given. A clear window, in which it stays under 1 just above the plasmon, is looked for only where the plasmon lies under 5 eV.", "At 633 nm, depending on the polarisation, it reflects 65% across c and 60% along c, a contrast of 4 points by the unrounded values.", "The absorption of a small sphere of it in water has no strong, clear peak between 0.5 and 5 eV. The sphere's plasmon needs ε₁ near −3.5 and a small ε₂.", "From 0.3 eV, the lowest energy that is looked at, to 1.28 eV, ε₁ is negative for one polarisation and positive for another, and that is the widest of several such stretches. But to count as hyperbolic it has to be larger in size than ε₂ in both, and no such range is 0.05 eV wide. Within that stretch it comes nearest at 0.30 eV, where ε is −116 + 177i across c and 32 + 51i along c."]}, "run_times": {"this_property": ["r²SCAN single point with independent-particle optics (10 atoms, 294 k-points, 147-point k-mesh for the optics, 175 bands, k·p interpolation between the k-points): 2.5 min on 4 vCPUs (Intel Xeon)."]}}